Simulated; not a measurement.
{"formula": "Ti2P", "space_group": "P-62m", "property": "relaxed structure and formation energy", "method": {"name": "r²SCAN", "program": "dft", "known_error": "On compounds other than oxides and halides in our tests, it missed measured formation enthalpies by 0.06 eV per atom and volumes by 1.6% on average. Its competing phases and elements may have used any of our builds. Put on one zero, their energies agreed within 0.13 meV per atom in nine of ten, but about one magnetic run in fifty ended in another state."}, "notes": ["A learned potential took the relaxation's first steps, and DFT finished it. No distortion of lower symmetry was looked for, except any that an order of spins or orbitals brings, so the crystal may be unstable against one.", "The hull is built from a list of measured and predicted phases of these elements, in the same method. Most of those were relaxed by a learned potential and then loosely by DFT, which in a few left the potential's cell as it was.", "In our tests the cohesive energies of 22 transition metals missed by 0.4 eV per atom on average, and a compound carries its elements' errors in proportion.", "The states at the Fermi level are averaged over about 0.1 eV.", "A label such as Ti1 counts that element's sites, in the structure's order.", "The formation energy is relative to ω-Ti (lower in r²SCAN than its usual form) and black P (measured enthalpies usually start from red P or else from white P, which lies higher).", "A real form can lie above another if it is made at high pressure or temperature. DFT can also misrank two forms, as r²SCAN puts rutile above anatase, and hcp Co above bcc."], "structure": {"cell": {"a": 6.6, "c": 3.505}, "sites": [["Ti", "3f", 0.4079, 0, 0], ["Ti", "3g", 0.7462, 0, 0.5], ["P", "1a", 0, 0, 0], ["P", "2d", "1/3", "2/3", 0.5]], "relaxed_in": "r²SCAN", "before_relaxation": {"source": "a calculated one from the Materials Project", "space_group": "P-62m", "cell": {"a": 6.605, "c": 3.506}, "sites": [["Ti", "3f", 0.4084, 0, 0], ["Ti", "3g", 0.746, 0, 0.5], ["P", "1a", 0, 0, 0], ["P", "2d", "1/3", "2/3", 0.5]]}}, "values": {"formation_energy_eV_per_atom": -1.152, "energy_above_hull_meV_per_atom": 13, "cohesive_energy_eV_per_atom": 5.4, "band_gap_eV": 0.0, "states_at_fermi_level_per_eV_per_atom": 0.9, "unenhanced_sommerfeld_coefficient_mJ_per_K2_per_mol_of_atoms": 2.12, "density_g_per_cm3": 4.77, "volume_Å3_per_atom": 14.69, "magnetic_order": "none", "dimensions_of_bonding": 3, "is_polar": false, "nearest_neighbours_Å": {"Ti–P": 2.42}, "neighbours": {"Ti1": "5 P (4 at 2.66 and 1 at 2.69 Å) and 12 Ti (6 at 2.84 to 2.94 and 6 at 3.46 to 3.51 Å)", "Ti2": "4 P (2 at 2.42 and 2 at 2.50 Å) and 8 Ti (2 at 2.84, 2 at 2.90 and 4 at 2.94 Å) [TiP₄ tetrahedron, angles 93 to 117°]", "P1": "9 Ti (6 at 2.42 and 3 at 2.69 Å) [PTi₉ tricapped trigonal prism]", "P2": "9 Ti (3 at 2.50 and 6 at 2.66 Å)"}, "lowest_mixture_of_other_formulas": [{"formula": "Ti7P4", "space_group": "C2/m", "share_of_atoms": 0.733, "formation_energy_eV_per_atom": -1.225, "structure_is_from": "the Materials Project"}, {"formula": "Ti3P", "space_group": "P4_2/n", "share_of_atoms": 0.267, "formation_energy_eV_per_atom": -0.927, "structure_is_from": "the Materials Project"}], "energy_above_that_mixture_meV_per_atom": -7}, "measured": ["Measured on Ti2P (phase not stated): density 4.67 g/cm³ (X-ray)."], "notes_on_the_results": {"notes": ["Through its 5 P, Ti1 shares edges with 12 Ti, and corners with 16 Ti (Ti–P–Ti 120 to 139°). Through its 4 P, Ti2 shares edges with 8 Ti, and corners with 16 Ti (Ti–P–Ti 93 to 140°).", "The crystal lies 13 meV per atom above another structure of this formula, one from OQMD in space group Pnma. That structure has a formation energy of −1.165 eV per atom and 14.7 Å³ per atom, and is listed with 12 atoms in its primitive cell. On its own mesh of k-points, that structure's gap is zero in r²SCAN.", "The relaxed crystal is itself among the listed phases, one from the Materials Project, and the Materials Project or the COD lists a sample in its space group.", "No lower state came from starting with parallel or opposed spins."]}, "run_times": {"relaxation_and_ground_state": ["r²SCAN single point, 12 runs: from 9 s (9 atoms, 270 k-points, light settings) to 30 s (18 atoms, 135 k-points, spin-polarised, light settings) on 4 vCPUs, summing to 3.5 min.", "r²SCAN single point, 5 runs (18 atoms, spin-polarised, light settings): from 9 s (135 k-points) to 20 s (180 k-points) on 16 vCPUs, summing to 81 s.", "r²SCAN relaxation (9 atoms, 396 k-points, 5 steps): 29 s on 4 vCPUs (AMD EPYC).", "r²SCAN single point with band energies (9 atoms, 396 k-points, bands at 158 k-points): 22 s on 4 vCPUs (AMD EPYC).", "Together these used 39 vCPU-minutes."]}}